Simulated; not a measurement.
{"formula": "Ti7SiN8", "space_group": "Fm-3m", "property": "dilute substitutional solute", "of": {"solute": "O", "on_the_site_of": "N"}, "method": {"name": "r²SCAN supercell, relaxed in a fixed cell and corrected for its strain", "program": "dft", "known_error": "In pure non-magnetic metals, plain r²SCAN missed 22 measured heats of solution by 0.13 eV on average and up to 0.5, 32 changes of volume by 0.6 Å³ and up to 3.8, with transition metals' the worst, and 18 bindings with a vacancy by 0.07 eV and up to 0.2, and all three heats at saturation were 0.3 to 0.7 eV too high; no compound was checked."}, "notes": ["One atom of O took the place of one of N in a supercell of 96 atoms that repeats every 10.3 Å, and the atoms were relaxed in the fixed cell. Each of two unlike sites was calculated.", "No site between the atoms was calculated. Each relaxation kept its starting symmetry, so a lower form with less would have been missed. Zero-point motion and the entropy of vibrations are left out.", "An element's sites are numbered in the order in which the structure lists them."], "values": {"replaces": "N", "site": ["N", "8c", 0.25, 0.25, 0.25], "heat_of_solution_from_its_element_eV": -3.9, "chemical_potential_of_the_replaced_atom_for_that_heat_from_its_element_eV": -2.24, "heat_of_solution_at_saturation_eV": 0.76, "change_of_volume_Å3_per_solute_atom": 0.9}, "structure": {"cell": {"a": 8.403}, "sites": [["Ti", "4a", 0, 0, 0], ["Ti", "24d", 0, 0.25, 0.25], ["Si", "4b", 0.5, 0.5, 0.5], ["N", "8c", 0.25, 0.25, 0.25], ["N", "24e", 0.2688, 0, 0]], "relaxed_in": "r²SCAN", "starting_structure": "an ordered model of a disordered alloy, made by putting other elements into a structure from the Materials Project or the Crystallography Open Database and relaxing it with the learned potential PET-OMat"}, "ground_state": {"method": "r²SCAN", "program": "dft", "energy_above_hull_meV_per_atom": 175, "magnetic_order": "none"}, "notes_on_the_results": {"notes": ["Its heat of solution on N1 is −3.90 eV, counted from O₂ molecules, so dissolving it gives off heat. That is for the growth of the host that favours the solute most, with a chemical potential, counted from the element at 0 K, of −2.24 eV for N, in equilibrium with elemental Si and solid TiN from the Materials Project. It would be −3.82 eV on N2. At saturation the heat on N1 is 0.76 eV, with chemical potentials, counted from the elements at 0 K, of −4.66 eV for O and −2.24 eV for N, in equilibrium with elemental Si, solid TiN from the Materials Project and solid Si₂ON₂ from the Materials Project. The higher that is, the less dissolves there. The other elements' sites weren't calculated, and may be cheaper. The host lies 175 meV per atom above its competing phases, which set the chemical potentials. Its own atoms' are on average that much higher, and one element's may be several times that, which would shift the heats.", "Relaxing moves the nearest atoms: 6 Ti by 0.09 Å outwards on average. By the cell's stress and the host's bulk modulus, each atom of O would swell the crystal by 0.9 Å³, or 10% of a mean atom's volume. No moment was put on the solute."]}, "run_times": {"this_property": ["Choice of a supercell: 2 s on 16 vCPUs (AMD EPYC).", "r²SCAN single point, 3 runs (16 atoms, 1,152 k-points): 61 to 81 s each on 4 vCPUs (AMD EPYC), summing to 3.4 min.", "r²SCAN single point, 4 runs (96 atoms): from 2.6 min (3×3×3 k-mesh, spin-polarised) to 4.3 min (192 k-points) on 16 vCPUs (AMD EPYC), summing to 14 min.", "r²SCAN relaxation in a fixed cell, 4 runs (96 atoms, 3×3×3 k-mesh): from 81 s (5 steps) to 1.9 min (7 steps) on 16 vCPUs (AMD EPYC), summing to 6.4 min.", "Together these used 5.7 vCPU-hours.", "Its runs, timed or not, include those on the perfect crystal, but not any shared ones behind its elements' energies and its competing phases."]}}